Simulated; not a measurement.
{"formula": "Tl2Ba2PbCu2O8", "space_group": "I4/mmm", "property": "magnetic ground state among collinear orders", "method": {"name": "r²SCAN", "program": "dft", "known_error": "On insulators without a U in our tests, it told rightly whether a magnet has a net moment or is an antiferromagnet in 124 of 135, missed measured ordered moments by 0.4 μB on average, and gave an order to 9 of 22 that really have none. Its competing phases and elements may have used any of our builds. Put on one zero, their energies agreed within 0.13 meV per atom in nine of ten, but about one magnetic run in fifty ended in another state."}, "notes": ["The moments are spins alone, and a site's is that within a sphere whose radius is about 0.4 of its atom's shortest bond.", "The values with spin–orbit coupling rest on a further run, with no atom moved and the spins started along c. All the others leave it out.", "r²SCAN binds monovalent Cu in oxides too weakly against divalent Cu and the metal, by about 0.1 eV for each Cu atom in our test against measurement. So it makes Cu₂O unstable against CuO and Cu, though the real one is stable."], "caution": "Some of these results are doubtful; see the notes after them.", "values": {"magnetic_order": "antiferromagnetic", "kind_of_order_is_decided_in_this_method": true, "net_moment_μB_per_formula_unit": 0.0, "site_moments_μB": {"Cu": [0.48, -0.48]}, "with_spin_orbit": {"sizes_of_spin_moments_μB": {"Cu": 0.48}}, "without_it_on_the_same_k_points": {"sizes_of_spin_moments_μB": {"Cu": 0.48}}, "list_of_orders": [{"order": "the ground state's order (spins opposed in all of the Cu–Cu pairs at 3.56 Å, all at 3.88 Å and half at 12.15 Å)", "energy_meV_per_magnetic_atom": -49}, {"order": "spins opposed in none of the Cu–Cu pairs at 3.56 Å, all at 3.88 Å and half at 12.15 Å", "energy_meV_per_magnetic_atom": -47}, {"order": "spins opposed in all of the Cu–Cu pairs at 3.56 Å, none at 3.88 Å and none at 12.15 Å (0.2 μB on Cu)", "energy_meV_per_magnetic_atom": -1.4}, {"order": "parallel spins (0.1 μB on Cu)", "energy_meV_per_magnetic_atom": 0}]}, "structure": {"cell": {"a": 3.884, "c": 30.724}, "sites": [["Tl", "4e", 0, 0, 0.2866], ["Ba", "4e", 0, 0, 0.1204], ["Pb", "2a", 0, 0, 0], ["Cu", "4e", 0, 0, 0.4422], ["O", "4e", 0, 0, 0.2204], ["O", "4e", 0, 0, 0.3513], ["O", "8g", 0, 0.5, 0.0593]], "relaxed_in": "r²SCAN", "starting_structure": "a calculated one from the Open Quantum Materials Database"}, "ground_state": {"method": "r²SCAN", "program": "dft", "energy_above_hull_meV_per_atom": 54}, "notes_on_the_results": {"notes": ["By their coarse meshes of k-points, the list's energies can be several meV off.", "Spins are opposed in all of the Cu–Cu pairs at 3.55 Å and in all at 3.88 Å. The pairs that O bridges at over 140° are Cu–O–Cu at 3.88 Å (177°), all opposed.", "This is the lowest state found from ten collinear starts. The list's distances and energies, per Cu, are from rougher runs with fewer k-points, on the structure relaxed from parallel spins. With the two compared states relaxed and with the full k-points, this state lies 41 meV per Cu below the state without moments. The list leaves out further states, from 0.0 up.", "The ground state's band edges weren't searched for again with spin–orbit coupling, so its gap with that may be too wide.", "Without a U, the gap in r²SCAN of a compound with moments on an open d shell can be several times too narrow."]}}